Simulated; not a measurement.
{"formula": "Co2TaGa", "space_group": "P6_3/mmc", "property": "plasma frequency and Fermi velocity", "method": {"name": "r²SCAN", "program": "The DFT code and BoltzTraP2 26.3.1", "known_error": "In our tests on 28 metals, its plasma frequencies missed the measured ones by 13% in the median and were mostly too high, most of all in the magnets Fe and FeSn, at 1.7 and 2.6 times the measured."}, "notes": ["BoltzTraP2 interpolated the bands from 168 irreducible k-points. The sums over the Fermi surface are at 300 K, without spin–orbit coupling, averaged over magnetic domains. The plasma frequency is Drude's, unscreened. All electrons are taken to have one mean free path λ, which isn't calculated. Correlations that make electrons heavier are left out.", "These are the figures of the magnetic order that is given, and can change much with that order.", "The remaining notes are on the crystal's structure and ground state.", "r²SCAN puts the magnetic metals Cr, Fe and Co too low in energy beside many of their compounds, so one that has been made can seem unstable, most of all where that element is among its competing phases.", "r²SCAN can give a metal moments that are too large, or that the real one lacks, and can choose the wrong order."], "caution": "The crystal's structure or ground state is in some doubt; see the notes after the results.", "values": {"plasma_frequency_eV": 1.77, "rms_fermi_velocity_1e5_m_per_s": 2.41, "resistivity_times_mean_free_path_1e-16_ohm_m2": 42.8, "lowest_plasma_frequency_eV": 1.7, "highest_plasma_frequency_eV": 1.8, "resistivity_times_mean_free_path_along_best_axis_1e-16_ohm_m2": 41.4, "resistivity_times_mean_free_path_along_worst_axis_1e-16_ohm_m2": 43.5}, "structure": {"cell": {"a": 4.033, "c": 7.662}, "sites": [["Co", "4f", "1/3", "2/3", 0.5974], ["Ta", "2c", "1/3", "2/3", 0.25], ["Ga", "2a", 0, 0, 0]], "relaxed_in": "r²SCAN", "starting_structure": "a calculated one from the Open Quantum Materials Database"}, "ground_state": {"method": "r²SCAN", "program": "dft", "energy_above_hull_meV_per_atom": 137, "magnetic_order": "antiferromagnetic"}, "notes_on_the_results": {"notes": ["The plasma frequency is 1.80 eV in the ab plane and 1.70 along c, with a root mean square of 1.77. On their own k-mesh, these sums have 0.28 states per eV and atom at the Fermi level.", "The resistivity times λ is 43.5 × 10⁻¹⁶ Ω m² in the ab plane and 41.4 along c, with a harmonic mean of 42.8.", "The remaining notes are on the crystal's structure and ground state.", "The crystal lies 137 meV per atom above another structure of this formula, a measured one (COD 1524886) in space group Fm-3m.", "In its magnetic order, a distortion strains the crystal by up to 0.6%, which is averaged out in the structure that is given."]}, "run_times": {"this_property": ["r²SCAN single point with band energies, 3 runs (16 atoms, 450 k-points, spin-polarised): from 49 s (bands at 75 k-points) to 1.9 min (bands at 320 k-points) on 16 vCPUs (Intel Xeon), summing to 3.7 min.", "BoltzTraP2, band interpolation and Boltzmann transport, 2 runs (16 atoms, 18 bands): 5 s (75 irreducible k-points) and 5 s (168 irreducible k-points) on 4 vCPUs (AMD EPYC).", "Together these used 60 vCPU-minutes."]}}